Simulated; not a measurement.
{"formula": "ScZr2Ag6", "space_group": "R-3m", "property": "magnetic ground state among collinear orders", "method": {"name": "r²SCAN", "program": "dft", "known_error": "On metals with no moment on V to Ni or in an f shell in our tests, it told rightly whether a magnet has a net moment or is an antiferromagnet in 4 of 7, gave moments to 7 of 18 that have no magnetic order, and made weak magnets' moments several times too large. Its competing phases and elements may have used any of our builds. Put on one zero, their energies agreed within 0.13 meV per atom in nine of ten, but about one magnetic run in fifty ended in another state."}, "notes": ["The moments are spins alone, and a site's is that within a sphere whose radius is about 0.4 of its atom's shortest bond."], "caution": "Some of these results are doubtful; see the notes after them.", "values": {"magnetic_order": "antiferromagnetic", "kind_of_order_is_decided_in_this_method": false, "net_moment_μB_per_formula_unit": 0.0, "site_moments_μB": {"Zr": [0.23, -0.23]}, "list_of_orders": [{"order": "parallel spins (0.1 μB on Zr)", "energy_meV_per_magnetic_atom": 0}, {"order": "the ground state's order (spins opposed in all of the Zr–Zr pairs at 4.75 Å)", "energy_meV_per_magnetic_atom": 1.8}, {"order": "no moments", "energy_meV_per_magnetic_atom": 6.7}]}, "structure": {"cell": {"a": 8.199, "c": 8.715}, "sites": [["Sc", "3a", 0, 0, 0], ["Zr", "6c", 0, 0, 0.3392], ["Ag", "18g", 0.3343, 0, 0.5]], "relaxed_in": "r²SCAN", "starting_structure": "a calculated one from the Alexandria database"}, "ground_state": {"method": "r²SCAN", "program": "dft", "energy_above_hull_meV_per_atom": 84}, "notes_on_the_results": {"notes": ["By their coarse meshes of k-points, the list's energies can be several meV off.", "The magnetic order is undecided, since the lowest states are too close to rank with confidence. One of them has a net moment of 0.6 μB per formula unit, and the values are for another. Spins are parallel out to 2.80 Å, and opposed in all of the Zr–Zr pairs at 4.73 Å and in all at 5.55 Å. DFT often gives a metal weak moments that the real one lacks, so this one's may not be real.", "This is the lowest state found from eight collinear starts. The list's distances and energies, per Zr, are from rougher runs with fewer k-points, on the structure relaxed from parallel spins. With the two compared states relaxed and with the full k-points, this state lies 0.9 meV per Zr below parallel spins."]}}